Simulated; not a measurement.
{"formula": "Ba6Sr2NiRh", "space_group": "Fm-3m", "property": "Bader charges", "method": {"name": "r²SCAN, with Bader's analysis of the density", "program": "our DFT code", "known_error": "In our tests on over 100 crystals, our DFT code's and VASP's mean charges of an element differed by 0.01 e in the median, and by about 0.3 e at most, in perchlorates, where our DFT code's match a calculation with all the electrons."}, "notes": ["A Bader charge is not an oxidation state: in a salt it's usually smaller, and in an alloy it also counts how the atoms share the space.", "Our own script averages the atoms' charges, and gives any maximum of the density on a bond between two like atoms of a non-metal or metalloid to those atoms.", "Electrons between the atoms, as in an electride, count as an atom's unless the density has a maximum there."], "structure": {"cell": {"a": 12.543}, "sites": [["Ba", "24e", 0.2526, 0, 0], ["Sr", "8c", 0.25, 0.25, 0.25], ["Ni", "4a", 0, 0, 0], ["Rh", "4b", 0.5, 0.5, 0.5]], "relaxed_in": "r²SCAN", "starting_structure": "a calculated one from the Alexandria database"}, "values": {"mean_charges_e": {"Ba": 0.8, "Sr": -0.71, "Ni": -1.48, "Rh": -1.89}, "mean_basin_volumes_Å3": {"Ba": 41.5, "Sr": 80.6, "Ni": 39.3, "Rh": 43.7}}, "ground_state": {"method": "r²SCAN", "program": "our DFT code", "energy_above_hull_meV_per_atom": 85, "magnetic_order": "none"}, "run_times": {"this_property": ["Our DFT code, r²SCAN single point with Bader charges (10 atoms, 6×6×6 k-mesh): 32 s on 4 vCPUs (Intel Xeon)."]}}